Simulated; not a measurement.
{"formula": "SrMgAu10", "space_group": "Pmmm", "property": "Bader charges", "method": {"name": "r²SCAN, with Bader's analysis of the density", "program": "our DFT code", "known_error": "In our tests on over 100 crystals, our DFT code's and VASP's mean charges of an element differed by 0.01 e in the median, and by about 0.3 e at most, in perchlorates, where our DFT code's match a calculation with all the electrons."}, "notes": ["Sites are numbered by element in the order of the structure's list, and are given only where an element's atoms differ by 0.05 e or more.", "A Bader charge is not an oxidation state: in a salt it's usually smaller, and in an alloy it also counts how the atoms share the space.", "Our own script averages the atoms' charges, and gives any maximum of the density on a bond between two like atoms of a non-metal or metalloid to those atoms.", "Electrons between the atoms, as in an electride, count as an atom's unless the density has a maximum there.", "The values leave out spin–orbit coupling."], "structure": {"cell": {"a": 4.698, "b": 5.524, "c": 9.561}, "sites": [["Sr", "1a", 0, 0, 0], ["Mg", "1g", 0, 0.5, 0.5], ["Au", "1d", 0.5, 0, 0.5], ["Au", "1f", 0.5, 0.5, 0], ["Au", "2q", 0, 0, 0.3454], ["Au", "2r", 0, 0.5, 0.1997], ["Au", "4v", 0.5, 0.2463, 0.2469]], "relaxed_in": "r²SCAN", "starting_structure": "a calculated one from the Alexandria database"}, "values": {"mean_charges_e": {"Sr": 1.52, "Mg": 1.57, "Au": -0.31}, "charges_of_unlike_sites_e": {"Au1": -0.21, "Au2": -0.29, "Au3": -0.39, "Au4": -0.46, "Au5": -0.23}, "mean_basin_volumes_Å3": {"Sr": 19.0, "Mg": 9.0, "Au": 22.0}}, "ground_state": {"method": "r²SCAN", "program": "our DFT code", "energy_above_hull_meV_per_atom": 74, "magnetic_order": "none"}, "run_times": {"this_property": ["Our DFT code, r²SCAN single point with Bader charges (12 atoms, 378 k-points): 19 s on 16 vCPUs (Intel Xeon)."]}}